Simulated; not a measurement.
{"formula": "Er2Al3Ge4", "space_group": "Cmce", "property": "relaxed structure and formation energy", "method": {"name": "r²SCAN", "program": "our DFT code", "known_error": "On compounds of trivalent lanthanides with 4f in the core in our tests, it missed measured volumes by 1.5% and five formation enthalpies by 0.1 eV per atom on average. Its competing phases and elements may have used one too. Put on one zero, their energies agreed within 0.13 meV per atom in nine of ten, but about one magnetic run in fifty ended in another state."}, "notes": ["A learned potential took the relaxation's first steps, and DFT finished it. No distortion of lower symmetry was looked for, except any that an order of spins or orbitals brings, so the crystal may be unstable against one.", "The hull is built from a list of measured and predicted phases of these elements, in the same method. Most of those were relaxed by a learned potential and then loosely by DFT, which in a few left the potential's cell as it was.", "The states at the Fermi level are averaged over about 0.1 eV.", "A label such as Al1 counts that element's sites, in the structure's order.", "The formation energy is relative to hcp Er (taken without spin, though weak 5d moments would lower it by about 20 meV per atom), fcc Al and diamond Ge.", "Our list of phases has no other structure of this formula, so none was compared.", "Er is calculated as trivalent, with its 4f electrons held in the core, so their moment and levels are left out. Its PAW file is pslibrary's, regenerated with an added f projector that was set by agreement with VASP.", "Holding 4f in the core leaves false steps in formation energy from one lanthanide to the next. The energy above the hull mostly cancels these steps. A frozen 4f shell overstates the lanthanides' contraction. In our r²SCAN tests against measured cells, insulators' volumes were typically 2% too large with Pr or Nd and 1 to 2% too small with Dy to Tm, against 0.5% too large with Y, La or Lu."], "structure": {"cell": {"a": 5.996, "b": 14.558, "c": 7.787}, "sites": [["Er", "8f", 0, 0.1144, 0.4192], ["Al", "4a", 0, 0, 0], ["Al", "8e", 0.25, 0.2846, 0.25], ["Ge", "8e", 0.25, 0.4563, 0.25], ["Ge", "8f", 0, 0.1866, 0.0549]], "relaxed_in": "r²SCAN", "before_relaxation": {"source": "a calculated one from the Materials Project", "space_group": "Cmce", "cell": {"a": 5.998, "b": 14.72, "c": 7.868}, "sites": [["Er", "8f", 0, 0.1138, 0.4179], ["Al", "4a", 0, 0, 0], ["Al", "8e", 0.25, 0.2827, 0.25], ["Ge", "8e", 0.25, 0.4544, 0.25], ["Ge", "8f", 0, 0.1845, 0.0516]]}}, "values": {"formation_energy_eV_per_atom": -0.439, "energy_above_hull_meV_per_atom": 62, "band_gap_eV": 0.0, "states_at_fermi_level_per_eV_per_atom": 0.23, "unenhanced_sommerfeld_coefficient_mJ_per_K2_per_mol_of_atoms": 0.55, "density_g_per_cm3": 6.9, "volume_Å3_per_atom": 18.88, "magnetic_order_without_4f_moments": "none", "dimensions_of_bonding": 3, "is_polar": false, "nearest_neighbours_Å": {"Al–Ge": 2.5, "Er–Ge": 3.03}, "neighbours": {"Er": "8 Ge at 3.03 to 3.18 Å, 6 Al (2 at 3.18, 2 at 3.32 and 2 at 3.49 Å) and 1 Er at 3.56 Å", "Al1": "6 Ge (4 at 2.54 and 2 at 2.75 Å) and 4 Er at 3.49 Å", "Al2": "5 Ge (1 at 2.50, 2 at 2.57 and 2 at 2.84 Å), 2 Al at 3.00 Å and 4 Er (2 at 3.18 and 2 at 3.32 Å)", "Ge1": "3 Al (1 at 2.50 and 2 at 2.54 Å), 2 Ge at 3.00 Å and 4 Er (2 at 3.05 and 2 at 3.15 Å)", "Ge2": "5 Al (2 at 2.57, 1 at 2.75 and 2 at 2.84 Å) and 4 Er (1 at 3.03, 1 at 3.08 and 2 at 3.18 Å)"}, "lowest_mixture_of_other_formulas": [{"formula": "ErAl2Ge2", "space_group": "P-3m1", "share_of_atoms": 0.694, "formation_energy_eV_per_atom": -0.465, "structure_is_from": "the Materials Project"}, {"formula": "Er3Al2Ge4", "space_group": "C2/m", "share_of_atoms": 0.25, "formation_energy_eV_per_atom": -0.712, "structure_is_from": "Alexandria"}, {"formula": "Ge", "share_of_atoms": 0.056}], "energy_above_that_mixture_meV_per_atom": 62}, "notes_on_the_results": {"notes": ["The relaxed crystal is itself among the listed phases, one from the Materials Project, and the Materials Project or the COD lists a sample in its space group.", "No moments survive from a start with parallel spins.", "Its electrons could fill whole bands, but these overlap the next by at least 1.74 eV."]}, "run_times": {"relaxation_and_ground_state": ["The learned potential PET-OMat, first guess at the structure, which DFT may not use (18 atoms): 7 s on 4 vCPUs (Intel Xeon).", "Our DFT code, r²SCAN single point, 2 runs (18 atoms): 14 s (96 k-points, light settings) and 20 s (36 k-points, spin-polarised) on 4 vCPUs (AMD EPYC).", "Our DFT code, r²SCAN single point, 2 runs (18 atoms): 13 s (96 k-points, spin-polarised, light settings) and 16 s (300 k-points) on 16 vCPUs (AMD EPYC).", "Our DFT code, r²SCAN relaxation (18 atoms, 120 k-points, 9 steps): 26 s on 16 vCPUs (AMD EPYC).", "Our DFT code, r²SCAN single point with band energies (18 atoms, 160 k-points, bands at 136 k-points): 26 s on 16 vCPUs (AMD EPYC).", "Together these used 24 vCPU-minutes."]}}